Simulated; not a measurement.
{"formula": "GdAlH6", "space_group": "R-3m", "property": "effective masses", "method": {"name": "r²SCAN without spin–orbit coupling or phonons, as the bare bands' conductivity masses, averaged over each edge's carriers at 300 K", "program": "The DFT code and BoltzTraP2 26.3.1", "known_error": "We have no test on magnets, whose masses depend strongly on the functional."}, "notes": ["A carrier's mass is the harmonic mean over directions.", "The distance to the next band is the least at one k-point, among the states within 0.1 eV of the edge.", "Spin–orbit coupling on its heavy atoms can change the masses markedly.", "The moments are held in their order, which a real crystal may have lost at 300 K. Another order, even of nearly the same energy, can halve or double a heavy mass.", "The remaining notes are on the crystal's structure and ground state.", "The gap in r²SCAN is typically 20 to 30% too narrow, by our tests.", "r²SCAN can choose the wrong magnetic order, or give one to a crystal that really has none."], "structure": {"cell": {"a": 6.292, "c": 6.042}, "sites": [["Gd", "3a", 0, 0, 0], ["Al", "3b", 0, 0, 0.5], ["H", "18h", 0.1208, 0.8792, 0.6808]], "relaxed_in": "r²SCAN", "starting_structure": "a calculated one, made by putting other elements into a structure from the Materials Project or the Crystallography Open Database and relaxing it with the learned potential PET-OMat"}, "values": {"electron_mass_mₑ": 0.42, "electron_masses_by_direction_mₑ": {"in the ab plane": 0.31, "along c": 1.5}, "electron_density_of_states_mass_mₑ": 0.5, "effective_density_of_conduction_states_at_300_K_per_cm3": 8.9e+18, "distance_to_the_next_conduction_band_of_its_spin_eV": 0.35, "hole_mass_mₑ": 0.85, "hole_masses_by_direction_mₑ": {"in the ab plane": 1.1, "along c": 0.62}, "hole_density_of_states_mass_mₑ": 5.3, "effective_density_of_valence_states_at_300_K_per_cm3": 3.1e+20, "distance_to_the_next_valence_band_of_its_spin_eV": 0.0}, "ground_state": {"method": "r²SCAN", "program": "dft", "energy_above_hull_meV_per_atom": 14, "magnetic_order": "antiferromagnetic"}, "notes_on_the_results": {"notes": ["The magnetic cell is twice as large as the crystal's primitive cell. That folds the bands, so the next band can be the same one, brought from another wavevector."]}, "run_times": {"this_property": ["r²SCAN single point with band energies, 7 runs (16 atoms, 7×7×7 k-mesh, spin-polarised): from 5 s (bands at 1 k-point) to 17 s (bands at 320 k-points) on 16 vCPUs (Intel Xeon), summing to 74 s.", "BoltzTraP2, band interpolation and Boltzmann transport (16 atoms, 16 bands, 708 irreducible k-points): 76 s on 4 vCPUs (AMD EPYC).", "Together these used 25 vCPU-minutes."]}}